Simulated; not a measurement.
{"formula": "Sr4GaMoO8", "space_group": "Cmmm", "property": "orbital make-up of the electronic states", "method": {"name": "r²SCAN+U (U = 2.7 eV on Mo), with Löwdin's projections of the states", "program": "our DFT code", "known_error": "In our tests on eleven compounds of Cr to Ni, VASP's U, which acts on other orbitals than our DFT code's, gave the d states 1 to 9 points more of the valence edge, in one made the lowest empty state another band's, and moved the d states' centre up by up to 0.4 eV and the anion's p down by up to 0.6 in the five where those were compared, while another choice of orbitals often changes a share by 10 to 60% of itself."}, "notes": ["Our DFT code projects the states on free atoms' orbitals, made orthogonal by Löwdin's method, and our own script averages over energy, so counts and shares are approximate.", "A shell's centre is the mean energy of the middle 80% of its filled states, over all its element's atoms, and its marks are the means around their 10% and 90% points. Its count includes its share of the bonds, so a formally empty shell has one too.", "What a shell has below the lowest energy that is counted, as in the 2s bands of N, O and F, is left out, so its count can be short.", "Energies are from the valence-band top, and states are counted down to −12 eV, or −17 for Ga 4s. A shell may have gaps between its marks, so its centre is a mean and needn't be a level. Weight in a distant band can pull a mark far out, and the centre too.", "The U lowers the filled states of the shell that it acts on and raises the empty ones, so these figures depend on its size.", "The shares of the highest filled and the lowest empty state are means over any states that are degenerate with them. Those within 0.3 eV can differ, since a flatter band nearby can outweigh that state.", "The rest of the states lies in shells that aren't named, such as most elements' outer s, or in no orbital, as between the atoms. Most metals' empty p shells aren't projected on, so their neighbours' counts and shares take in part of that weight.", "The empty d shell of Sr is projected on for the shares, and not for the counts.", "The d shell of Sr is wide enough to take in part of the neighbours' states, so its weight in the filled states can be too high.", "The remaining notes are on the crystal's structure and ground state.", "The gap in r²SCAN+U may be too narrow, but a U on Mo or W can also open a gap in a crystal that is really a metal.", "r²SCAN+U can choose the wrong magnetic order, or give one to a crystal that really has none.", "A U can give moments to a compound with one d electron that really has none, as it does the metal SrVO₃, and VO₂, whose ions really pair."], "caution": "The crystal's structure or ground state is in some doubt; see the notes after the results.", "structure": {"cell": {"a": 5.487, "b": 12.633, "c": 5.554}, "sites": [["Sr", "4i", 0, 0.3515, 0], ["Sr", "4j", 0, 0.1452, 0.5], ["Ga", "2a", 0, 0, 0], ["Mo", "2c", 0.5, 0, 0.5], ["O", "4i", 0, 0.1579, 0], ["O", "4j", 0, 0.3391, 0.5], ["O", "8o", 0.2549, 0, 0.2508]], "relaxed_in": "r²SCAN+U (U = 2.7 eV on Mo)", "starting_structure": "a guess, made by putting other elements into another crystal's structure, and relaxing or resizing it with learned potentials"}, "values": {"filled_shells": {"Ga 4s": {"electrons_per_atom": 0.5, "centre_eV": -7.39, "lower_mark_eV": -8.9, "upper_mark_eV": -4.1}, "Ga 4p": {"electrons_per_atom": 0.7, "centre_eV": -5.1, "lower_mark_eV": -6.8, "upper_mark_eV": -2.8}, "Mo 4d": {"electrons_per_atom": 3.5, "centre_eV": -5.09, "lower_mark_eV": -6.8, "upper_mark_eV": -0.9}, "O 2p": {"electrons_per_atom": 5.1, "centre_eV": -3.25, "lower_mark_eV": -5.9, "upper_mark_eV": -1.8}}, "shares_within_0.3_eV_of_the_valence_band_top_percent": {"O 2p": 47, "Mo 4d": 44, "Sr 4d": 6, "the rest": 3}, "shares_within_0.3_eV_of_the_conduction_band_bottom_percent": {"Mo 4d": 64, "O 2p": 26, "Sr 4d": 6, "the rest": 4}, "shares_of_the_highest_filled_state_percent": {"O 2p": 49, "Mo 4d": 43, "Sr 4d": 5, "the rest": 2}, "shares_of_the_lowest_empty_state_percent": {"Mo 4d": 67, "O 2p": 21, "Sr 4d": 6, "the rest": 5}}, "ground_state": {"method": "r²SCAN+U", "program": "our DFT code", "energy_above_hull_meV_per_atom": 0, "magnetic_order": "antiferromagnetic"}, "notes_on_the_results": {"notes": ["The remaining notes are on the crystal's structure and ground state.", "The electrons with a U may settle in several states, and this is the lowest that a search found in this cell."]}, "run_times": {"this_property": ["Our DFT code, r²SCAN+U single point with density of states, 2 runs (28 atoms, 5×5×5 k-mesh, 11×11×11 k-mesh for the density of states, spin-polarised): 3.6 to 10 min each on 16 vCPUs (AMD EPYC).", "Of these, the runs added for the analysis of the shells (methods run: r²SCAN+U) used 2.8 vCPU-hours.", "Of these, the runs added for the analysis of the band edges (methods run: r²SCAN+U) used 58 vCPU-minutes.", "A calculation may also rest on runs that weren't added for it."]}}